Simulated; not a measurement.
{"formula": "CaSnF6", "space_group": "Fm-3m", "property": "relaxed structure and formation energy", "method": {"name": "r²SCAN", "program": "dft", "known_error": "On oxides and halides in our tests, it missed measured formation enthalpies by 0.07 eV per atom and volumes by 1% on average. Its competing phases and elements may have used any of our builds. Put on one zero, their energies agreed within 0.13 meV per atom in nine of ten, but about one magnetic run in fifty ended in another state."}, "notes": ["A learned potential took the relaxation's first steps, and DFT finished it. No distortion of lower symmetry was looked for, except any that an order of spins or orbitals brings, so the crystal may be unstable against one.", "The values with spin–orbit coupling rest on a further run, with no atom moved. All the others leave it out.", "The hull is built from a list of measured and predicted phases of these elements, in the same method. Most of those were relaxed by a learned potential and then loosely by DFT, which in a few left the potential's cell as it was.", "The formation energy is relative to fcc Ca, grey Sn and F₂ molecules.", "The gap of a halide in r²SCAN is typically 25 to 35% too narrow, by our tests."], "structure": {"cell": {"a": 8.427}, "sites": [["Ca", "4a", 0, 0, 0], ["Sn", "4b", 0.5, 0.5, 0.5], ["F", "24e", 0.2664, 0, 0]], "relaxed_in": "r²SCAN", "before_relaxation": {"source": "a calculated one from the Materials Project", "space_group": "Fm-3m", "cell": {"a": 8.438}, "sites": [["Ca", "4a", 0, 0, 0], ["Sn", "4b", 0.5, 0.5, 0.5], ["F", "24e", 0.2661, 0, 0]]}}, "values": {"formation_energy_eV_per_atom": -3.319, "energy_above_hull_meV_per_atom": 0, "cohesive_energy_eV_per_atom": 4.65, "band_gap_eV": 6.67, "gap_is_direct": true, "least_direct_gap_eV": 6.67, "density_g_per_cm3": 3.03, "volume_Å3_per_atom": 18.7, "magnetic_order": "none", "formation_energy_with_spin_orbit_eV_per_atom": -3.315, "band_gap_with_spin_orbit_eV": 6.66, "least_direct_gap_with_spin_orbit_eV": 6.66, "dimensions_of_bonding": 3, "is_polar": false, "nearest_neighbours_Å": {"Sn–F": 1.97, "Ca–F": 2.25}, "neighbours": {"Ca": "6 F at 2.25 Å [CaF₆ octahedron]", "Sn": "6 F at 1.97 Å [SnF₆ octahedron]", "F": "1 Sn at 1.97 Å and 1 Ca at 2.25 Å"}, "lowest_mixture_of_other_formulas": [{"formula": "SnF4", "space_group": "I4/mmm", "share_of_atoms": 0.625, "formation_energy_eV_per_atom": -2.623, "structure_is_from": "the Materials Project"}, {"formula": "CaF2", "space_group": "Fm-3m", "share_of_atoms": 0.375, "formation_energy_eV_per_atom": -4.245, "structure_is_from": "the Materials Project"}], "energy_above_that_mixture_meV_per_atom": -88}, "notes_on_the_results": {"notes": ["Through its 6 F, Ca shares corners with 6 Sn. Through its 6 F, Sn shares corners with 6 Ca.", "Another structure of this formula, one from the Materials Project in space group R-3, lies 2 meV per atom below the crystal, which counts as a tie, and its volume is about 6% smaller.", "The relaxed crystal is itself among the listed phases, one from the Materials Project, and the Materials Project or the COD lists a sample in its space group.", "No moments survive from a start with parallel spins.", "The band gap is direct, at Γ."]}, "run_times": {"relaxation_and_ground_state": ["r²SCAN single point, 3 runs (8 atoms): from 4 s (4×4×4 k-mesh) to 7 s (7×7×7 k-mesh) on 4 vCPUs (AMD EPYC), summing to 16 s.", "r²SCAN relaxation (8 atoms, 4×4×4 k-mesh, 5 steps): 7 s on 4 vCPUs (AMD EPYC).", "r²SCAN single point with band energies, 2 runs (8 atoms, 4×4×4 k-mesh): 5 s (bands at 2 k-points) and 6 s (bands at 32 k-points) on 4 vCPUs (AMD EPYC).", "r²SCAN+SOC single point with band energies (8 atoms, 4×4×4 k-mesh, bands at 7 k-points): 8 s on 4 vCPUs (AMD EPYC).", "Together these used 2.8 vCPU-minutes."]}}